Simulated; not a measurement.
{"formula": "ScPdAgAu", "space_group": "I-4m2", "property": "plasma frequency and Fermi velocity", "method": {"name": "r²SCAN", "program": "The DFT code and BoltzTraP2 26.3.1", "known_error": "In our tests on 28 metals, its plasma frequencies missed the measured ones by 13% in the median and were mostly too high, most of all in the magnets Fe and FeSn, at 1.7 and 2.6 times the measured."}, "notes": ["BoltzTraP2 interpolated the bands from 278 irreducible k-points. The sums over the Fermi surface are at 300 K, without spin–orbit coupling. The plasma frequency is Drude's, unscreened. All electrons are taken to have one mean free path λ, which isn't calculated. Correlations that make electrons heavier are left out."], "values": {"plasma_frequency_eV": 4.49, "rms_fermi_velocity_1e5_m_per_s": 5.79, "resistivity_times_mean_free_path_1e-16_ohm_m2": 15.3, "lowest_plasma_frequency_eV": 4.32, "highest_plasma_frequency_eV": 4.8, "resistivity_times_mean_free_path_along_best_axis_1e-16_ohm_m2": 12.6, "resistivity_times_mean_free_path_along_worst_axis_1e-16_ohm_m2": 17.2}, "structure": {"cell": {"a": 4.072, "c": 8.201}, "sites": [["Sc", "2a", 0, 0, 0], ["Pd", "2c", 0, 0.5, 0.25], ["Ag", "2b", 0, 0, 0.5], ["Au", "2d", 0, 0.5, 0.75]], "relaxed_in": "r²SCAN", "starting_structure": "a calculated one from the Alexandria database"}, "ground_state": {"method": "r²SCAN", "program": "dft", "energy_above_hull_meV_per_atom": 62, "magnetic_order": "none"}, "notes_on_the_results": {"notes": ["The plasma frequency is 4.32 eV in the ab plane and 4.80 along c, with a root mean square of 4.49. On their own k-mesh, these sums have 0.39 states per eV and atom at the Fermi level.", "The resistivity times λ is 17.2 × 10⁻¹⁶ Ω m² in the ab plane and 12.6 along c, with a harmonic mean of 15.3."]}, "run_times": {"this_property": ["r²SCAN single point with band energies, 3 runs (4 atoms, 800 k-points): from 10 s (bands at 105 k-points) to 20 s (bands at 320 k-points) on 4 vCPUs (AMD EPYC), summing to 45 s.", "BoltzTraP2, band interpolation and Boltzmann transport, 2 runs (4 atoms, 3 bands): 9 s (105 irreducible k-points) and 10 s (278 irreducible k-points) on 4 vCPUs (AMD EPYC).", "Together these used 4.3 vCPU-minutes."]}}